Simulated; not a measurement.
{"formula": "Ba3NF3", "space_group": "P2_1/m", "property": "point defect", "of": {"defect": "N on F's site", "site": ["F", "2e", 0.0103, 0.25, 0.108]}, "method": {"name": "DD-RSH-CAM supercell at one k-point, with the atoms held where r²SCAN left them after a search in PBEsol, and corrected for its size", "program": "VASP 6.6.1, with our DFT code for the band gap and the permittivities, and pydefect 0.10.1 for the correction"}, "notes": ["VASP then ran DD-RSH-CAM on four of the defect's structures and on the perfect cell, with the atoms held. Those are the states that were stable in r²SCAN or might become so, and the hybrid hasn't tested any other charge. The valence-band top is the perfect cell's highest level, moved by r²SCAN's step from its k-point to the true top, and the gap of 3.5 eV is DD-RSH-CAM's by our DFT code. DD-RSH-CAM's share of exact exchange falls from 100% at short range to 28% at long range, which is the inverse of the crystal's electronic permittivity, and is half way between at 0.4 Å.", "The remaining notes are on the crystal's structure and ground state.", "The gap in r²SCAN is typically 20 to 30% too narrow, by our tests."], "caution": "Some of these results are doubtful; see the notes after them.", "values": {"stable_charges": null, "transition_levels": null}, "structure": {"cell": {"a": 7.602, "b": 4.052, "c": 10.602, "beta": 102.14}, "sites": [["Ba", "2e", 0.0831, 0.25, 0.3677], ["Ba", "2e", 0.2247, 0.25, 0.9244], ["Ba", "2e", 0.5933, 0.25, 0.3453], ["N", "2e", 0.1675, 0.25, 0.657], ["F", "2e", 0.0103, 0.25, 0.108], ["F", "2e", 0.5544, 0.25, 0.0977], ["F", "2e", 0.6478, 0.25, 0.6053]], "relaxed_in": "r²SCAN", "starting_structure": "a calculated one from the Alexandria database"}, "ground_state": {"method": "r²SCAN", "program": "our DFT code", "energy_above_hull_meV_per_atom": 41, "magnetic_order": "none"}, "notes_on_the_results": {"notes": ["Charges from 0 to −2 were calculated, in a supercell of 56 atoms whose images lie 11.1 Å apart. There, at one mean-value k-point, away from Γ, VASP relaxed ten defect structures with PBEsol, and then, with r²SCAN, the best at each charge that the defect held. A relaxation stops, often at its first step in the second functional, once it is predicted to gain under 4 meV more in the first or 8 meV in the second, and that gain is counted. One that runs out of steps may have up to 50 meV left. The size correction (after Kumagai and Oba) uses a static permittivity of 14 to 37 by axis. Of three sites it is on the one that is lowest at a charge of −2, by 0.06 and 0.10 eV in PBEsol. Its other charges were started only there, and on another site its levels may differ.", "Its levels in DD-RSH-CAM aren't settled, since not every run finished soundly.", "Counting from the valence-band top, the study from r²SCAN's energies, in HSE06's gap of 2.3 eV, has (0/−1) not settled; (−1/−2) at 0.99 eV. That puts (−1/−2) 1.28 eV below HSE06's conduction-band bottom.", "These further numbers aren't settled. By DD-RSH-CAM's own states, at −1 and −2, (−1/−2) lies 1.47 eV below the conduction-band bottom."], "on_the_method": {"known_error": "This sort of defect wasn't checked systematically, but donors' levels deeper than 0.1 eV were 0.4 eV from measured ones on average, and anion vacancies' 0.2 eV."}}, "run_times": {"this_property": ["Our DFT code, r²SCAN DFPT permittivity and Born charges with their ground state (14 atoms, 48 k-points, further k-points of its own for the field's response): 20 s on 16 vCPUs (AMD EPYC).", "Our DFT code, RPA@r²SCAN dielectric matrix at one q-point with its ground state (14 atoms, 2 k-points, 1,332 empty bands, 150 eV screening cutoff): 43 s on 16 vCPUs (Intel Xeon).", "Our DFT code, DD-RSH-CAM single point (14 atoms, 30 k-points): 2.6 min on 16 vCPUs (Intel Xeon).", "Our DFT code, DD-RSH-CAM's screened stand-in single point with band energies (14 atoms, 30 k-points, bands at 5 k-points): 4.3 min on 16 vCPUs (Intel Xeon).", "Our DFT code, r²SCAN single point (14 atoms, 30 k-points): 10 s on 4 vCPUs (Intel Xeon).", "Our DFT code, HSE06 single point with band energies (14 atoms, 30 k-points, bands at 5 k-points): 84 s on 16 vCPUs (AMD EPYC).", "Our DFT code, r²SCAN single point with band energies (14 atoms, 70 k-points, bands at 4 k-points): 17 s on 4 vCPUs (Intel Xeon).", "Our DFT code, r²SCAN DFPT Γ-point phonons, permittivity and Born charges with their ground state (14 atoms, 48 k-points, further k-points of its own for the field's response): 52 s on 16 vCPUs (AMD EPYC).", "pydefect, finite-size charge corrections, 17 runs: 2 to 7 s each on 4 vCPUs, summing to 51 s.", "Its runs, timed or not, include those on the perfect crystal, and the semilocal search for the defect's structures."]}}